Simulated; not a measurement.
{"formula": "CdGa4P4S", "space_group": "R3m", "property": "surface energy and band edges", "of": {"face": "(1 0 -1 1)", "terminations": ["S, with Ga at 0.16 Å beneath it as cut", "Ga, with P at 0.16 Å and Cd at 0.68 Å beneath it as cut"]}, "method": {"name": "r²SCAN on a slab", "program": "dft"}, "notes": ["The cut breaks 7.9 Ga–P (2.36 to 2.37 Å) and 3.2 Cd–S (2.54 Å) bonds per nm², for the two new faces together.", "The slab's two sides differ, so its energy and stress are their means, and any pair of numbers is in the order of the terminations.", "The slab is bare and stoichiometric. A learned potential (PET-OMat) chose its cut.", "The remaining notes are on the crystal's structure and ground state.", "The gap in r²SCAN is typically 20 to 30% too narrow, by our tests."], "caution": "Some of these results are doubtful; see the notes after them.", "structure": {"cell": {"a": 3.885, "c": 48.454}, "sites": [["Cd", "3a", 0, 0, 0], ["Ga", "3a", 0, 0, 0.1969], ["Ga", "3a", 0, 0, 0.4007], ["Ga", "3a", 0, 0, 0.5947], ["Ga", "3a", 0, 0, 0.7988], ["P", "3a", 0, 0, 0.0516], ["P", "3a", 0, 0, 0.2459], ["P", "3a", 0, 0, 0.4497], ["P", "3a", 0, 0, 0.8478], ["S", "3a", 0, 0, 0.6421]], "relaxed_in": "r²SCAN", "starting_structure": "a calculated one, made by putting other elements into a structure from the Materials Project or the Crystallography Open Database and relaxing it with the learned potential PET-OMat", "slab": {"atoms": 120, "thickness_A": 20.1, "surface_cell": {"a": 7.77, "b": 16.31, "gamma": 96.8}}}, "values": {"mean_surface_energy_J_per_m2": null, "ionisation_energy_eV": null, "electron_affinity_eV": null}, "ground_state": {"method": "r²SCAN", "program": "dft", "energy_above_hull_meV_per_atom": 21, "magnetic_order": "none"}, "notes_on_the_results": {"notes": ["As cut, the slab has an electric field inside, from a polar cut or from charge that passes between its sides, and it wasn't relaxed. Another termination of this face needn't have one. Such a field tilts a slab's levels, and makes its energy depend on its thickness. So its figures are unreliable, and none is given as a value."], "on_the_method": {"known_error": "None applies, since it gives no value."}}, "run_times": {"this_property": ["The learned potential PET-OMat, first guess at the structure, which DFT may not use (10 atoms): 8 s on 4 vCPUs (AMD EPYC).", "The learned potential PET-OMat, screening and relaxations of candidate slabs, 5 runs (at most 128 atoms): from 33 s (1 face) to 3.9 min (14 faces) on 16 vCPUs, summing to 8.2 min.", "r²SCAN relaxation in a fixed cell (60 atoms, 3 k-points, cell with vacuum, 4 steps): 63 s on 4 vCPUs (AMD EPYC 9R45).", "r²SCAN relaxation in a fixed cell, 5 runs (cell with vacuum): from 52 s (60 atoms, 5 k-points, 4 steps) to 2.3 min (120 atoms, 3 k-points, 7 steps) on 16 vCPUs (AMD EPYC), summing to 7.2 min.", "r²SCAN single point, 7 runs: from 10 s (10 atoms, 78 k-points) to 1.8 min (60 atoms, 6 k-points, cell with vacuum) on 4 vCPUs, summing to 4.7 min.", "r²SCAN single point, 25 runs: from 23 s (60 atoms, 4 k-points, cell with vacuum) to 11 min (120 atoms, 28 k-points, cell with vacuum) on 16 vCPUs (AMD EPYC), summing to 80 min.", "r²SCAN single point with band energies, 3 runs (6 k-points, cell with vacuum): from 2.9 min (90 atoms, bands at 15 k-points) to 7.2 min (120 atoms, bands at 17 k-points) on 16 vCPUs (AMD EPYC), summing to 13 min.", "r²SCAN single point with band energies (10 atoms, 49 k-points, bands at 1 k-point): 7 s on 4 vCPUs (AMD EPYC).", "HSE06 single point with band energies (10 atoms, 49 k-points, bands at 1 k-point): 28 s on 16 vCPUs (AMD EPYC).", "HSE06 single point, 3 runs (cell with vacuum): from 14 min (60 atoms, 2 k-points) to 44 min (80 atoms, 2 k-points) on 16 vCPUs (AMD EPYC), summing to 1.7 h.", "Together these used 56 vCPU-hours.", "These runs were for 9 cuts of its faces together."]}}